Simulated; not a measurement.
{"formula": "Mn2RuZnN", "space_group": "P4/mmm", "property": "plasma frequency and Fermi velocity", "method": {"name": "r²SCAN", "program": "The DFT code and BoltzTraP2 26.3.1", "known_error": "In our tests on 28 metals, its plasma frequencies missed the measured ones by 13% in the median and were mostly too high, most of all in the magnets Fe and FeSn, at 1.7 and 2.6 times the measured."}, "notes": ["BoltzTraP2 interpolated the bands from 168 irreducible k-points. The sums over the Fermi surface are at 300 K, without spin–orbit coupling. The plasma frequency is Drude's, unscreened. All electrons are taken to have one mean free path λ, which isn't calculated. Correlations that make electrons heavier are left out.", "These are the figures of the magnetic order that is given, and can change much with that order.", "The remaining notes are on the crystal's structure and ground state.", "r²SCAN can give a metal moments that are too large, or that the real one lacks, and can choose the wrong order.", "r²SCAN's large moments on Mn made several metals' volumes over 5% too large in our tests."], "structure": {"cell": {"a": 3.892, "c": 4.046}, "sites": [["Mn", "2e", 0, 0.5, 0.5], ["Ru", "1a", 0, 0, 0], ["Zn", "1c", 0.5, 0.5, 0], ["N", "1b", 0, 0, 0.5]], "relaxed_in": "r²SCAN", "starting_structure": "a calculated one from the Alexandria database"}, "values": {"plasma_frequency_eV": 3.18, "rms_fermi_velocity_1e5_m_per_s": 2.79, "resistivity_times_mean_free_path_1e-16_ohm_m2": 14.6, "lowest_plasma_frequency_eV": 2.87, "highest_plasma_frequency_eV": 3.71, "resistivity_times_mean_free_path_along_best_axis_1e-16_ohm_m2": 11.7, "resistivity_times_mean_free_path_along_worst_axis_1e-16_ohm_m2": 16.7}, "ground_state": {"method": "r²SCAN", "program": "dft", "energy_above_hull_meV_per_atom": 78, "magnetic_order": "antiferromagnetic"}, "notes_on_the_results": {"notes": ["The plasma frequency is 2.87 eV in the ab plane and 3.71 along c, with a root mean square of 3.18. On their own k-mesh, these sums have 0.61 states per eV and atom at the Fermi level.", "The resistivity times λ is 16.7 × 10⁻¹⁶ Ω m² in the ab plane and 11.7 along c, with a harmonic mean of 14.6."]}, "run_times": {"this_property": ["r²SCAN single point with band energies, 3 runs (10 atoms, 726 k-points, spin-polarised): from 11 s (bands at 72 k-points) to 19 s (bands at 320 k-points) on 16 vCPUs (AMD EPYC), summing to 45 s.", "BoltzTraP2, band interpolation and Boltzmann transport, 2 runs (10 atoms, 10 bands): 5 s (72 irreducible k-points) and 5 s (168 irreducible k-points) on 4 vCPUs (Intel Xeon).", "Together these used 13 vCPU-minutes."]}}